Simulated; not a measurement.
{"formula": "ScCu12", "space_group": "I4/mmm", "property": "electric field gradients and quadrupole couplings", "method": {"name": "r²SCAN", "program": "dft", "known_error": "In our tests on 74 crystals, 83 quadrupole couplings of various elements lay typically 10% from the measured ones, and within 25% four times in five, though small ones can be far off."}, "notes": ["The gradients are for atoms at rest. Vzz is the tensor's principal value of largest size. A coupling is the size of eQVzz/h, for the isotope's tabulated quadrupole moment Q (Stone, IAEA, INDC(NDS)-0833, 2021). A site's number counts its element's sites in the structure's order."], "caution": "Some of these results are doubtful; see the notes after them.", "structure": {"cell": {"a": 8.29, "c": 4.74}, "sites": [["Sc", "2a", 0, 0, 0], ["Cu", "8f", 0.25, 0.25, 0.25], ["Cu", "8i", 0.3535, 0, 0], ["Cu", "8j", 0.2832, 0.5, 0]], "relaxed_in": "r²SCAN", "starting_structure": "a calculated one from the Alexandria database"}, "values": {"sites": {"Sc": {"Vzz_1e21_V_per_m2": -0.14, "asymmetry": 0.0, "isotope": "45Sc", "quadrupole_coupling_size_MHz": 0.768, "highest_NQR_line_MHz": 0.165}, "Cu1": {"Vzz_1e21_V_per_m2": -3.39, "asymmetry": 0.59, "Vzz_axis": "at 26° to its shortest bond (to Cu)", "isotope": "63Cu", "quadrupole_coupling_size_MHz": 18.1, "highest_NQR_line_MHz": 9.54}, "Cu2": {"Vzz_1e21_V_per_m2": 2.34, "asymmetry": 0.69, "Vzz_axis": "at right angles to c (towards a neighbouring Cu)", "isotope": "63Cu", "quadrupole_coupling_size_MHz": 12.4, "highest_NQR_line_MHz": 6.69}, "Cu3": {"Vzz_1e21_V_per_m2": -3.78, "asymmetry": 0.09, "Vzz_axis": "at right angles to c", "isotope": "63Cu", "quadrupole_coupling_size_MHz": 20.1, "highest_NQR_line_MHz": 10.1}}}, "ground_state": {"method": "r²SCAN", "program": "dft", "energy_above_hull_meV_per_atom": 37, "magnetic_order": "none"}, "notes_on_the_results": {"notes": ["By Löwdin's projections, Cu1's d orbitals hold 9.79 electrons, and dxy + dx²−y² − (dxz + dyz)/2 − dz² is +0.01, with z along the axis of Vzz; Cu2's d orbitals hold 9.80 electrons, and dxy + dx²−y² − (dxz + dyz)/2 − dz² is +0.01, with z along the axis of Vzz; Cu3's d orbitals hold 9.78 electrons, and dxy + dx²−y² − (dxz + dyz)/2 − dz² is +0.01, with z along the axis of Vzz. These counts move charge from anions to cations, so they compare only between sites with like neighbours, and to about 0.03 electron. A positive imbalance makes Vzz more positive, but uneven p orbitals, which aren't counted, often outweigh it.", "At Sc, a coarser mesh of k-points may change the gradient by up to a quarter, or by 0.04 × 10²¹ V/m² where it is small."]}, "run_times": {"this_property": ["r²SCAN single point with electric field gradients (13 atoms, 1,215 k-points): 24 s on 16 vCPUs (Intel Xeon).", "r²SCAN single point with electric field gradients (13 atoms, 648 k-points): 61 s on 4 vCPUs (Intel Xeon).", "r²SCAN single point (13 atoms, 648 k-points): 82 s on 4 vCPUs (Intel Xeon).", "Together these used 16 vCPU-minutes."]}}